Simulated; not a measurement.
{"formula": "ErMn12", "space_group": "I-4m2", "property": "plasma frequency and Fermi velocity", "method": {"name": "r²SCAN", "program": "Our DFT code and BoltzTraP2 26.3.1", "known_error": "In our tests on 28 metals, its plasma frequencies missed the measured ones by 13% in the median and were mostly too high, most of all in the magnets Fe and FeSn, at 1.7 and 2.6 times the measured."}, "notes": ["BoltzTraP2 interpolated the bands from 147 irreducible k-points. The sums over the Fermi surface are at 300 K, without spin–orbit coupling. The plasma frequency is Drude's, unscreened. All electrons are taken to have one mean free path λ, which isn't calculated. Correlations that make electrons heavier are left out.", "These are the figures of the magnetic order that is given, and can change much with that order.", "The remaining notes are on the crystal's structure and ground state.", "Er is calculated as trivalent, with its 4f electrons held in the core, so their moment and levels are left out. Its PAW file is pslibrary's, regenerated with an added f projector that was set by agreement with VASP.", "A non-collinear magnetic order, of which none was calculated, may be lower.", "r²SCAN can give a metal moments that are too large, or that the real one lacks, and can choose the wrong order.", "r²SCAN's large moments on Mn made several metals' volumes over 5% too large in our tests."], "caution": "The crystal's structure or ground state is in some doubt; see the notes after the results.", "structure": {"cell": {"a": 9.032, "c": 5.027}, "sites": [["Er", "2a", 0, 0, 0], ["Mn", "8h", 0.2464, 0.7464, 0.25], ["Mn", "8i", 0.2227, 0, 0.5275], ["Mn", "8i", 0.3515, 0, 0.0357]], "relaxed_in": "r²SCAN", "starting_structure": "a measured one from the Crystallography Open Database"}, "values": {"plasma_frequency_eV": 1.24, "rms_fermi_velocity_1e5_m_per_s": 1.76, "resistivity_times_mean_free_path_1e-16_ohm_m2": 60.4, "lowest_plasma_frequency_eV": 0.8, "highest_plasma_frequency_eV": 1.82, "resistivity_times_mean_free_path_along_best_axis_1e-16_ohm_m2": 28.4, "resistivity_times_mean_free_path_along_worst_axis_1e-16_ohm_m2": 138}, "ground_state": {"method": "r²SCAN", "program": "our DFT code", "energy_above_hull_meV_per_atom": 16, "magnetic_order_without_4f_moments": "antiferromagnetic", "kind_of_order_is_decided_in_this_method": false}, "notes_on_the_results": {"notes": ["The plasma frequency is 0.80 eV in the ab plane and 1.82 along c, with a root mean square of 1.24. On their own k-mesh, these sums have 0.30 states per eV and atom at the Fermi level.", "The resistivity times λ is 138 × 10⁻¹⁶ Ω m² in the ab plane and 28.4 along c, with a harmonic mean of 60.4.", "The remaining notes are on the crystal's structure and ground state.", "Its volume ends 19% larger than in the measured structure from which it began, which is beyond the usual error.", "The crystal's relaxation began in space group I4/mmm with 13 atoms in the primitive cell, and didn't keep that symmetry.", "The magnetic order is undecided, since the runs disagree on how the lowest states rank.", "Against the structure on which the magnetic orders were first compared, the lowest one's relaxation strains the crystal by up to 1.9% and shifts atoms by up to 0.18 Å."]}, "run_times": {"this_property": ["Our DFT code, r²SCAN single point with band energies, 7 runs (26 atoms, 250 k-points, spin-polarised): from 2.0 min (bands at 30 k-points) to 4.6 min (bands at 147 k-points) on 16 vCPUs (AMD EPYC), summing to 26 min.", "BoltzTraP2, band interpolation and Boltzmann transport, 3 runs (26 atoms, 22 bands): from 4 s (30 irreducible k-points) to 5 s (64 irreducible k-points) on 4 vCPUs, summing to 13 s.", "Together these used 7.1 vCPU-hours."]}}